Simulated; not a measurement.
{"formula": "TaPt2Zn", "space_group": "P4/mmm", "property": "relaxed structure and formation energy", "method": {"name": "r²SCAN", "program": "our DFT code", "known_error": "On alloys and other crystals with few anions or none in our tests, it missed measured formation enthalpies by 0.05 eV per atom and volumes by 1.5% on average. Its competing phases and elements may have used one too. Put on one zero, their energies agreed within 0.13 meV per atom in nine of ten, but about one magnetic run in fifty ended in another state."}, "notes": ["A learned potential took the relaxation's first steps, and DFT finished it. No distortion of lower symmetry was looked for, except any that an order of spins or orbitals brings, so the crystal may be unstable against one.", "The values with spin–orbit coupling rest on a further run, with no atom moved. All the others leave it out. In our tests on six compounds, our DFT code and VASP differed by 0.01 eV per atom on average in the coupling's effect on the formation energy.", "The hull is built from a list of measured and predicted phases of these elements, in the same method. Most of those were relaxed by a learned potential and then loosely by DFT, which in a few left the potential's cell as it was.", "In our tests the cohesive energies of 22 transition metals missed by 0.4 eV per atom on average, and a compound carries its elements' errors in proportion.", "The states at the Fermi level are averaged over about 0.1 eV.", "The formation energy is relative to bcc Ta, fcc Pt and hcp Zn.", "Our list of phases has no other structure of this formula, so none was compared."], "structure": {"cell": {"a": 2.84, "c": 7.516}, "sites": [["Ta", "1a", 0, 0, 0], ["Pt", "2h", 0.5, 0.5, 0.261], ["Zn", "1b", 0, 0, 0.5]], "relaxed_in": "r²SCAN", "before_relaxation": {"source": "a calculated one from the Alexandria database", "space_group": "P4/mmm", "cell": {"a": 2.861, "c": 7.621}, "sites": [["Ta", "1a", 0, 0, 0], ["Pt", "2h", 0.5, 0.5, 0.2576], ["Zn", "1b", 0, 0, 0.5]]}}, "values": {"formation_energy_eV_per_atom": -0.696, "energy_above_hull_meV_per_atom": 0, "cohesive_energy_eV_per_atom": 5.89, "band_gap_eV": 0.0, "states_at_fermi_level_per_eV_per_atom": 0.32, "unenhanced_sommerfeld_coefficient_mJ_per_K2_per_mol_of_atoms": 0.76, "density_g_per_cm3": 17.43, "volume_Å3_per_atom": 15.16, "magnetic_order": "none", "formation_energy_with_spin_orbit_eV_per_atom": -0.676, "band_gap_with_spin_orbit_eV": 0.0, "states_at_fermi_level_with_spin_orbit_per_eV_per_atom": 0.34, "dimensions_of_bonding": 3, "is_polar": false, "nearest_neighbours_Å": {"Pt–Zn": 2.69, "Ta–Pt": 2.81}, "neighbours": {"Ta": "8 Pt at 2.81 Å and 4 Ta at 2.84 Å [cuboctahedron]", "Pt": "4 Zn at 2.69 Å, 4 Ta at 2.81 Å and 4 Pt at 2.84 Å [cuboctahedron]", "Zn": "8 Pt at 2.69 Å and 4 Zn at 2.84 Å [cuboctahedron]"}, "shortest_distances_of_other_pairs_Å": {"Ta–Zn": 3.76}, "lowest_mixture_of_other_formulas": [{"formula": "Ta2Pt3Zn", "space_group": "P4/mmm", "share_of_atoms": 0.553, "formation_energy_eV_per_atom": -0.694, "structure_is_by_analogy": true}, {"formula": "Pt7Zn12", "space_group": "Pbam", "share_of_atoms": 0.25, "formation_energy_eV_per_atom": -0.542, "structure_is_from": "the Materials Project"}, {"formula": "TaPt2", "space_group": "Cmcm", "share_of_atoms": 0.197, "formation_energy_eV_per_atom": -0.817, "structure_is_from": "the Materials Project"}], "energy_above_that_mixture_meV_per_atom": -16}, "notes_on_the_results": {"notes": ["The relaxed crystal is itself among the listed phases, one from Alexandria.", "No lower state came from starting with parallel or opposed spins."]}, "run_times": {"relaxation_and_ground_state": ["The learned potential PET-MAD, first guess at the structure, which DFT may not use (4 atoms): 11 s on 4 vCPUs (AMD EPYC).", "Our DFT code, r²SCAN single point, 10 runs: from 6 s (4 atoms, 576 k-points, light settings) to 24 s (8 atoms, 288 k-points, spin-polarised, light settings) on 4 vCPUs (AMD EPYC), summing to 1.9 min.", "Our DFT code, r²SCAN relaxation (4 atoms, 600 k-points, 6 steps): 15 s on 4 vCPUs (AMD EPYC).", "Our DFT code, r²SCAN relaxation (4 atoms, 3,468 k-points, 7 steps): 14 s on 16 vCPUs (AMD EPYC).", "Our DFT code, r²SCAN single point with band energies (4 atoms, 726 k-points, bands at 288 k-points): 13 s on 4 vCPUs (AMD EPYC).", "Our DFT code, r²SCAN single point with density of states (4 atoms, 2,250 k-points): 18 s on 4 vCPUs (AMD EPYC).", "Our DFT code, r²SCAN+SOC single point with density of states (4 atoms, 2,250 k-points): 14 s on 16 vCPUs (AMD EPYC).", "Together these used 19 vCPU-minutes."]}}